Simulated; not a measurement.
{"formula": "Sc6Sn2Si", "space_group": "P-62m", "property": "a calculation that gave no result", "of": {"calculation": "magnetocrystalline anisotropy", "settings": {"functional": "r2SCAN", "self-consistent": false}}, "method": {"name": "magnetocrystalline anisotropy, for the crystal as relaxed in r²SCAN", "program": "dft"}, "notes": ["The remaining notes are on the crystal's structure and ground state.", "r²SCAN can give a metal moments that are too large, or that the real one lacks, and can choose the wrong order."], "structure": {"cell": {"a": 7.64, "c": 4.035}, "sites": [["Sc", "3f", 0.2427, 0, 0], ["Sc", "3g", 0.5995, 0, 0.5], ["Sn", "2c", "1/3", "2/3", 0], ["Si", "1b", 0, 0, 0.5]], "relaxed_in": "r²SCAN", "starting_structure": "a calculated one from the Alexandria database"}, "ground_state": {"method": "r²SCAN", "program": "dft", "energy_above_hull_meV_per_atom": 5, "magnetic_order": "ferromagnetic"}, "notes_on_the_results": {"notes": ["The anisotropy is not settled, since the spins' response to spin–orbit coupling could not be solved."]}, "run_times": {"this_calculation": ["r²SCAN single point with force-theorem magnetic anisotropy, stopped by an error (9 atoms, 225 k-points, spin-polarised): 42 s on 16 vCPUs (AMD EPYC)."]}}